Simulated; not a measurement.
{"material": "amorphous SiO₂/largely crystalline HfO₂ with an oxide layer of 50% Be and 50% Ce", "family": "dipole layers between amorphous silica and largely crystalline hafnia", "design": {"dopant": "Be", "codopant": "Ce", "share": 50}, "added_cations_1e14_per_cm2": {"Be": 3.63, "Ce": 3.63}, "method": "Learned potentials made this structure. NEP89 quenched the two films, and PET-MAD relaxed them, and then, with every mass set to 25 u, melted the middle of the stack at 5000 K, held it at 3200 K for 4.5 ps, cooled it to 1400 K in 9 ps and then to 100 K, and relaxed it. r²SCAN at 500 eV (PAW, Γ point, dipole correction) then relaxed it for up to 12 steps, towards 0.12 eV/Å. Atoms tagged 0 stayed where the potentials put them, and those tagged 2 moved as one body. The undoped stacks' and crystalline oxides' values were calculated beforehand in the DFT code, with the same PAW files. A threshold shift is the vacuum step of a blank, which is the same stack with a layer of HfO₂, less this stack's.", "check_against_measurements": "This method missed its check: for six elements, differences between mean shifts were 0.32 V off, where 0.25 was allowed and predicting no change gives 0.44. That supports a large change's direction, and not its size. The other quantities are unchecked. No measured shift was compared for Be. No measured shift was compared for Ce.", "limits": "There is no silicon channel, gate metal or fixed charge, and the layer was put at the interface by hand. The potentials have no explicit long-range electrostatics. PET-MAD's energies favour large dipoles more than r²SCAN's do, so it probably exaggerates differences between layers. The slab's free faces can set its gap. The melt's height is fixed by an assumed volume for each oxide, which the added thickness mostly repeats.", "note": "This is one small glass. Its step scatters from glass to glass by 0.6 to 1.2 V, depending on the layer, so only the mean of many is a prediction. A state's shares are as the DFT code divides it among the atoms, and another division would give other shares.", "zero_of_the_shifts": "The blank only adds HfO₂ to HfO₂, which should shift nothing, yet its vacuum step lies 0.26 ± 0.05 V from that of the stack with no layer, for an unknown cause. So the zero of these shifts is unsure by about that much, and those from the blank were mostly more negative than the measured ones.", "threshold_shift_of_all_cells_V": {"mean": -0.338, "standard_error": 0.061, "cells": 125, "mean_from_the_stack_with_no_layer": -0.088}, "r2SCAN": {"vacuum_step_hafnia_less_silica_eV": -0.616, "slab_gap_eV": 1.116, "highest_filled_state_shares": {"O": 0.96, "Si": 0.0, "Hf": 0.04, "Be": 0.0, "Ce": 0.0}, "lowest_empty_state_shares": {"O": 0.03, "Si": 0.0, "Hf": 0.0, "Be": 0.0, "Ce": 0.97}, "threshold_shift_V": -0.846, "largest_force_left_eV_per_angstrom": 0.122, "dopants": {"Be": {"effective_coordination_number": 3.39, "oxygen_bond_angstrom": 1.599, "share_of_its_oxygens_on_Si": 0.57, "share_of_its_oxygens_on_Hf": 0.5}, "Ce": {"effective_coordination_number": 4.53, "oxygen_bond_angstrom": 2.196, "share_of_its_oxygens_on_Si": 0.5, "share_of_its_oxygens_on_Hf": 0.5}}, "Si_O_Si_bridges": 39, "oxygens_on_one_Si": 18, "O_O_bonds": 0}, "structure_from_the_learned_potentials": {"cell_angstrom": [10.5, 10.5, 29.0], "elements": "O Si O O O O O O O O O O O Si Si Si O O Si Si O O O O Si Si O Si Si O Si O Si O O O O Si O Si Si O O O Si O O O O O Si O O O O O O O Si O Si O Si O O Si Si Si Si O O O Hf O O Hf Hf O O O O O O O O O O O O Hf O O O Hf O Hf O O O O O O Hf O Hf O O Hf Hf Hf O O Hf O O O Hf Hf O O O O Hf O Hf Hf O Hf O Hf O Hf O O Hf Hf O O O Hf O O O Hf O O O O Be Be O O O O Ce Be Ce O Be O Ce O Ce O", "tags": "01100111000100001100110111110001100100111000001010010110000111100011001111121122222111212221111211212221112211212222112211212122112221122211121211111111111111111111", "positions_angstrom": [[9.02, 7.674, 6.348], [9.378, 8.845, 12.028], [3.253, 7.699, 10.974], [6.569, 7.898, 8.957], [5.704, 0.952, 7.999], [2.574, 9.412, 12.948], [4.342, 10.062, 11.013], [2.527, 1.817, 9.905], [7.184, 9.766, 6.41], [5.627, 4.313, 5.782], [6.888, 3.154, 7.666], [1.287, 3.573, 11.542], [9.786, 10.264, 6.307], [10.114, 6.482, 6.686], [3.222, 9.884, 6.628], [6.782, 3.162, 6.038], [8.182, 9.022, 13.128], [6.04, 2.768, 17.151], [4.653, 4.762, 7.047], [9.652, 3.538, 6.322], [3.446, 5.164, 10.648], [0.027, 8.048, 12.835], [3.261, 10.345, 8.18], [5.559, 2.69, 10.027], [4.775, 5.356, 11.693], [2.516, 6.527, 10.178], [1.865, 9.815, 10.394], [8.533, 8.576, 14.644], [9.175, 4.836, 8.944], [6.327, 1.685, 5.547], [5.993, 0.391, 6.475], [7.834, 2.772, 11.322], [3.0, 9.245, 11.418], [0.166, 2.249, 6.181], [3.303, 5.57, 6.623], [10.301, 5.336, 12.933], [5.41, 5.811, 8.013], [2.508, 6.942, 7.04], [6.917, 9.921, 10.646], [6.262, 2.69, 11.474], [7.726, 8.825, 9.698], [2.224, 7.022, 8.632], [3.272, 8.268, 6.547], [9.987, 6.098, 8.278], [8.67, 9.215, 6.838], [1.891, 0.118, 6.006], [8.709, 8.055, 10.744], [4.352, 3.371, 7.884], [5.876, 1.333, 12.25], [10.084, 5.055, 5.875], [0.534, 0.724, 6.71], [9.78, 4.392, 10.38], [1.067, 7.062, 6.328], [9.8, 2.128, 13.422], [5.798, 6.12, 10.719], [8.748, 9.251, 8.46], [8.274, 3.358, 5.466], [9.363, 3.619, 7.905], [5.638, 2.512, 8.472], [1.028, 1.163, 15.297], [5.755, 10.256, 11.788], [6.176, 5.704, 15.108], [0.365, 4.949, 11.521], [4.597, 10.316, 5.907], [0.81, 0.624, 8.339], [6.348, 6.304, 9.213], [2.591, 1.45, 15.772], [4.701, 6.268, 14.697], [2.168, 0.381, 9.229], [7.698, 5.417, 9.208], [9.799, 10.328, 11.5], [1.081, 6.173, 10.764], [5.183, 9.634, 15.128], [0.888, 9.745, 17.007], [6.274, 1.1, 19.038], [1.99, 0.687, 23.101], [1.902, 2.576, 19.081], [10.307, 6.122, 19.525], [3.739, 7.086, 23.533], [3.739, 9.893, 23.474], [7.238, 9.894, 23.481], [7.241, 1.836, 23.532], [3.74, 4.643, 23.479], [8.915, 6.958, 14.674], [7.334, 3.444, 19.896], [6.951, 8.566, 19.888], [8.979, 4.69, 21.525], [0.393, 4.16, 15.823], [8.988, 7.411, 21.718], [8.988, 0.689, 23.104], [5.488, 9.938, 21.52], [3.424, 0.099, 19.052], [2.018, 4.65, 18.513], [7.197, 0.81, 17.226], [0.797, 0.946, 19.208], [1.99, 5.938, 23.106], [5.679, 9.664, 17.306], [1.113, 6.948, 14.864], [8.978, 9.938, 21.519], [8.518, 4.5, 17.402], [7.237, 4.645, 23.487], [5.488, 4.689, 21.524], [5.49, 0.688, 23.105], [7.761, 6.199, 19.662], [5.822, 6.709, 19.41], [9.14, 1.306, 16.6], [3.739, 1.834, 23.531], [0.24, 3.274, 22.006], [9.607, 2.783, 15.288], [1.712, 6.268, 19.606], [1.987, 4.685, 21.523], [7.762, 3.466, 14.949], [3.741, 8.523, 22.002], [1.99, 2.159, 21.714], [5.49, 7.41, 21.72], [1.987, 9.934, 21.518], [1.599, 9.773, 18.841], [8.894, 7.932, 19.068], [0.237, 9.893, 23.471], [0.24, 7.086, 23.531], [4.16, 8.064, 19.782], [0.143, 3.405, 19.868], [0.24, 8.522, 22.001], [3.654, 2.333, 14.884], [7.239, 3.279, 22.008], [8.997, 4.54, 19.356], [7.241, 7.087, 23.534], [3.74, 3.274, 22.005], [9.193, 7.168, 17.314], [5.21, 9.913, 19.343], [0.241, 1.834, 23.53], [8.988, 5.94, 23.109], [5.492, 2.161, 21.719], [0.268, 8.556, 19.842], [7.883, 6.038, 16.328], [5.49, 5.939, 23.109], [8.99, 2.162, 21.717], [0.238, 4.644, 23.476], [3.742, 5.145, 15.386], [5.554, 3.182, 19.049], [3.732, 2.912, 19.902], [1.989, 7.408, 21.716], [2.505, 2.184, 17.222], [7.239, 8.528, 22.005], [6.299, 0.874, 15.398], [7.145, 8.666, 15.506], [3.319, 10.431, 15.638], [4.477, 6.143, 13.052], [10.282, 0.142, 16.274], [6.96, 8.658, 17.131], [8.136, 9.553, 17.839], [6.556, 7.163, 17.547], [5.077, 5.073, 18.692], [2.025, 7.206, 17.948], [5.654, 3.137, 15.051], [2.349, 3.045, 10.656], [1.516, 9.022, 14.766], [4.304, 7.776, 15.143], [10.316, 6.684, 13.75], [5.579, 9.502, 13.192], [1.851, 5.515, 16.411], [9.734, 9.55, 15.162], [9.796, 1.909, 11.488], [5.426, 3.916, 12.216]]}, "structure_after_r2SCAN": {"cell_angstrom": [10.5, 10.5, 29.0], "elements": "O Si O O O O O O O O O O O Si Si Si O O Si Si O O O O Si Si O Si Si O Si O Si O O O O Si O Si Si O O O Si O O O O O Si O O O O O O O Si O Si O Si O O Si Si Si Si O O O Hf O O Hf Hf O O O O O O O O O O O O Hf O O O Hf O Hf O O O O O O Hf O Hf O O Hf Hf Hf O O Hf O O O Hf Hf O O O O Hf O Hf Hf O Hf O Hf O Hf O O Hf Hf O O O Hf O O O Hf O O O O Be Be O O O O Ce Be Ce O Be O Ce O Ce O", "tags": "01100111000100001100110111110001100100111000001010010110000111100011001111121122222111212221111211212221112211212222112211212122112221122211121211111111111111111111", "positions_angstrom": [[9.02, 7.674, 6.348], [9.384, 8.754, 12.01], [3.255, 7.654, 10.94], [6.569, 7.898, 8.957], [5.704, 0.952, 7.999], [2.573, 9.356, 12.897], [4.34, 10.029, 10.944], [2.581, 1.802, 9.887], [7.184, 9.766, 6.41], [5.627, 4.313, 5.782], [6.888, 3.154, 7.666], [1.275, 3.49, 11.551], [9.786, 10.264, 6.307], [10.114, 6.482, 6.686], [3.222, 9.884, 6.628], [6.782, 3.162, 6.038], [8.127, 8.83, 13.04], [6.049, 2.465, 17.033], [4.653, 4.762, 7.047], [9.652, 3.538, 6.322], [3.428, 5.083, 10.542], [0.01, 7.906, 12.8], [3.261, 10.345, 8.18], [5.613, 2.656, 10.026], [4.725, 5.267, 11.616], [2.512, 6.483, 10.152], [1.854, 9.793, 10.371], [8.449, 8.347, 14.549], [9.175, 4.836, 8.944], [6.327, 1.685, 5.547], [5.993, 0.391, 6.475], [7.833, 2.779, 11.432], [3.003, 9.205, 11.369], [0.166, 2.249, 6.181], [3.303, 5.57, 6.623], [10.225, 5.183, 12.874], [5.41, 5.811, 8.013], [2.508, 6.942, 7.04], [6.941, 9.912, 10.627], [6.257, 2.637, 11.49], [7.737, 8.813, 9.682], [2.224, 7.022, 8.632], [3.272, 8.268, 6.547], [9.987, 6.098, 8.278], [8.67, 9.215, 6.838], [1.891, 0.118, 6.006], [8.755, 8.031, 10.678], [4.352, 3.371, 7.884], [5.87, 1.265, 12.246], [10.084, 5.055, 5.875], [0.534, 0.724, 6.71], [9.785, 4.332, 10.347], [1.067, 7.062, 6.328], [9.473, 2.018, 13.697], [5.772, 6.076, 10.707], [8.748, 9.251, 8.46], [8.274, 3.358, 5.466], [9.363, 3.619, 7.905], [5.638, 2.512, 8.472], [1.014, 0.742, 15.123], [5.742, 10.194, 11.741], [6.071, 5.607, 14.887], [0.359, 4.867, 11.48], [4.597, 10.316, 5.907], [0.81, 0.624, 8.339], [6.348, 6.304, 9.213], [2.528, 1.142, 15.627], [4.564, 6.077, 14.57], [2.168, 0.381, 9.229], [7.698, 5.417, 9.208], [9.827, 10.282, 11.633], [1.095, 6.104, 10.768], [5.117, 9.376, 15.021], [0.822, 9.414, 16.856], [6.142, 0.692, 18.882], [1.894, 0.23, 22.932], [1.809, 2.217, 18.927], [10.218, 5.715, 19.425], [3.643, 6.629, 23.364], [3.643, 9.436, 23.305], [7.142, 9.438, 23.312], [7.145, 1.379, 23.363], [3.643, 4.186, 23.31], [8.831, 6.734, 14.548], [7.271, 3.009, 19.721], [6.849, 8.119, 19.712], [8.883, 4.233, 21.356], [0.444, 3.815, 15.7], [8.892, 6.954, 21.548], [8.892, 0.232, 22.935], [5.392, 9.481, 21.351], [3.337, -0.356, 18.908], [1.921, 4.306, 18.364], [7.124, 0.399, 17.13], [0.738, 0.567, 19.023], [1.894, 5.481, 22.937], [5.598, 9.282, 17.168], [1.041, 6.693, 14.789], [8.882, 9.482, 21.35], [8.642, 4.046, 17.188], [7.141, 4.189, 23.318], [5.392, 4.233, 21.355], [5.394, 0.231, 22.936], [7.659, 5.752, 19.466], [5.731, 6.277, 19.209], [9.07, 1.016, 16.583], [3.643, 1.377, 23.362], [0.144, 2.817, 21.836], [9.319, 2.75, 15.591], [1.614, 5.893, 19.502], [1.891, 4.228, 21.354], [7.62, 3.637, 14.955], [3.645, 8.067, 21.834], [1.894, 1.702, 21.545], [5.393, 6.954, 21.551], [1.891, 9.477, 21.349], [1.502, 9.364, 18.7], [8.795, 7.5, 18.903], [0.141, 9.436, 23.302], [0.144, 6.629, 23.362], [4.078, 7.606, 19.613], [0.045, 2.99, 19.695], [0.144, 8.066, 21.832], [3.543, 2.081, 14.729], [7.143, 2.822, 21.839], [8.925, 4.136, 19.217], [7.145, 6.63, 23.365], [3.644, 2.818, 21.836], [9.112, 6.684, 17.176], [5.112, 9.474, 19.202], [0.145, 1.378, 23.361], [8.892, 5.483, 22.94], [5.396, 1.704, 21.55], [0.16, 8.145, 19.677], [7.796, 5.653, 16.067], [5.394, 5.482, 22.94], [8.893, 1.706, 21.548], [0.142, 4.187, 23.308], [3.72, 4.864, 15.27], [5.475, 2.768, 18.939], [3.638, 2.497, 19.742], [1.893, 6.951, 21.547], [2.448, 1.859, 17.074], [7.143, 8.071, 21.836], [6.198, 0.629, 15.318], [7.046, 8.408, 15.373], [3.308, 10.172, 15.556], [4.275, 6.019, 12.946], [10.245, -0.106, 16.115], [6.855, 8.266, 16.986], [8.047, 9.135, 17.698], [6.484, 6.76, 17.355], [5.002, 4.636, 18.478], [1.924, 6.896, 17.868], [5.482, 2.931, 15.023], [2.344, 3.016, 10.636], [1.466, 8.794, 14.673], [4.106, 7.553, 15.051], [10.273, 6.507, 13.696], [5.548, 9.353, 13.087], [1.788, 5.264, 16.31], [9.634, 9.313, 15.073], [9.748, 1.878, 11.796], [5.376, 3.849, 12.191]]}, "run_times": ["melt and quench of 2 cells with the learned potential PET-MAD, 64 runs (164 atoms): 2,115 to 5,025 s each on 4 vCPUs (AMD EPYC, Intel Xeon).", "r²SCAN relaxation, 128 runs (164 atoms): 393 to 2,494 s each on 16 vCPUs (AMD EPYC, Intel Xeon).", "HSE06 single point, 4 runs (164 atoms): 397 to 763 s each on 16 vCPUs (AMD EPYC)."]}